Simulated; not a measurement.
{"step": "SiH3I* → SiH3* + I*", "face": "C49-TiSi₂(021)", "about": "Part of a network of reactions for the thermal atomic layer deposition of TiSi2 on itself. The slab was cut from the crystal at rev-vdW-DF2's lattice (a = 3.537, b = 13.585, c = 3.572 Å), and is 8.6 Å thick, with its lowest 56% of atoms held and Si outermost. In rev-vdW-DF2 it had the lowest surface energy, by only 0.1%, of 34 endings of 9 low-index faces that aren't polar, each in its smallest cell, at chemical potentials midway between those of the film's equilibria with its two neighbouring solids. In rev-vdW-DF2's tests of this slab with Cl, CO and an adatom, a finer k-mesh than the energies' moved an energy of adsorption by up to 0.010 eV (0.7%), a wider cell (where the site was the same) by 0.01 eV (0.8%), and more held layers by 0.04 eV (3.3%), where the percentages are of those energies' mean size. By rev-vdW-DF2's static energies this ending would take up more Si even at the film's Si-poor limit, so a lone fragment here binds to a face that would probably be partly covered. The solid TiSi2 of a cycle's reactions is the usual form, against which this one's static energy is -0.015 eV an atom in rev-vdW-DF2. The film is taken to be this form of the crystal, though it may grow in another, or be amorphous.", "method": "Plane-wave PAW DFT in our DFT code. rev-vdW-DF2 made the structures and vibrations, from starts that learned potentials proposed, and r²SCAN+rVV10, optB88-vdW and RPBE are single points on those structures. optB88-vdW is close kin to rev-vdW-DF2, so their agreement shows little, and RPBE has no dispersion, so it binds large fragments too weakly. A star marks what is adsorbed. Each fragment is alone in its cell on a clean face, where a film that grows is crowded and rough. Energies are electronic, with no zero-point energy unless they say so. The slab is Ti30Si60, with its lowest 50 atoms held, in a cell of 1.36 nm² by 25 Å, with a dipole correction. Its k-mesh is 2×2 shifted for structures and 3×3 for energies, which are extrapolated from a Gaussian smearing of 0.2 eV. Each energy had a search for lower electronic states. rev-vdW-DF2's also tested for a magnet, and the other methods have spin only where it found one. Wavenumbers are with the slab held still, so by the reduced mass the stretch of a bond to one of its atoms is too low, by up to about half where that atom is much the lighter. Reactants and products are each at their lowest found, and apart, from runs that aren't among those timed here. For a metal complex that any cycle doses, a whole silane, H2, O2, O3 and N2O, that is only among the forms in which it lands from the gas. Free molecules and solids were relaxed in rev-vdW-DF2 too, in cells and meshes of their own, and each method has one cutoff for them and the slab. Atoms count as bonded within 1.22 times the sum of their covalent radii plus 0.1 Å, and hollows of different stacking aren't told apart.", "search": "The learned potential PET-MAD began 18 scans and 40 guesses with the bonds half made, and refined the lowest, which it also tried at 24 other places. Another learned potential climbed from 32 copies of the lowest tops. DFT tried 2 of the lowest paths, and a lower one may exist. Moves between sites and conformers are taken to be faster than the step. One calculator jumped between all these structures, which is the likely cause of any warning on its trajectory's energy.", "known_errors": ["Against 15 barriers of small molecules on Ru, Rh, Ir and NiAl, derived from measurements (three are those of functionals that match molecular beams, one of them RPBE), the mean absolute error was 0.41 eV (46% of the mean size) in rev-vdW-DF2, 0.50 (55%) in r²SCAN+rVV10, 0.35 (39%) in optB88-vdW and 0.16 (18%) in RPBE. On average rev-vdW-DF2 put the 7 from the gas 0.56 eV (77%) too low, the 5 splittings on the surface 0.29 eV (31%) too low and the 3 recombinations 0.28 eV (22%) too high. In rev-vdW-DF2, 29 differences between them of over 0.2 eV (0.87 on average) were 58% off, and 86% had the right sign. So rev-vdW-DF2 missed our pass mark (0.2 eV and 25%, with differences under 50% off and 85% right in sign). RPBE met it. Trends between faces are barely tested. No measured case had a halogen, a precursor or a large ligand, or was on Mo or a silicide.", "A random 162 steps were searched again on PET-MAD alone, about three times as hard and from another seed. In rev-vdW-DF2 its top was over 0.1 eV lower (about 14% of a typical barrier) in 24, and that much higher in 11. Only 10 of the lower ones were converged saddles that lead to the products, and those were at most 0.5 eV lower.", "As a test of the program alone, VASP made r²SCAN+rVV10 single points on the same structures for 1099 steps of smaller fragments without spin. Its barriers differed from our DFT code's by a mean 0.004 eV (0.6% of their mean size), and by at most 0.03."], "outcome": "The top is a saddle that was converged on DFT's forces, with a negative curvature along its mode. DFT relaxations from its two sides gave the structures before and after it. Those could stop at 0.05 eV/Å, so either may be a shelf and no true minimum. The saddle's mode hardly changes the reacting Si–I distance, so it's mainly another motion, such as a turn, a slide or an approach to the slab.", "top_above_the_reactants_eV": {"rev-vdW-DF2": 0.0, "r²SCAN+rVV10": 0.0, "optB88-vdW": 0.03, "RPBE": 0.03, "range": "0.03 eV, of values near zero (0.03 eV without RPBE)"}, "top_above_the_free_molecule_eV": {"rev-vdW-DF2": -0.4, "r²SCAN+rVV10": -0.37, "optB88-vdW": -0.35, "RPBE": 0.39, "range": "0.79 eV, 209% of their mean size (0.05 eV without RPBE)", "signs": "differ, but only by RPBE's"}, "reaction_energy_eV": {"rev-vdW-DF2": -1.6, "r²SCAN+rVV10": -1.77, "optB88-vdW": -1.54, "RPBE": -1.36, "range": "0.41 eV, 26% of their mean size (0.23 eV without RPBE)", "signs": "agree"}, "rates": {"about": "By transition-state theory, at kT/h over the highest in free energy of the top and the two sides, with no tunnelling, diffusion or count of equivalent paths. Where two fragments meet, a constant is per site, and is to be multiplied by both coverages. The adsorbate's atoms vibrate harmonically on a rigid slab, with imaginary modes and those under 50 cm⁻¹ raised to that, which understates the entropy of what is loosely bound.", "°C": [200, 300, 400], "forward": {"rev-vdW-DF2_zero_point_change_to_the_top_eV": -0.02, "rev-vdW-DF2_prefactor_over_the_top_at_300_°C_per_s": "1.4e+12", "log10_rate_constant_per_s": {"rev-vdW-DF2": [12.4, 12.3, 12.3], "r²SCAN+rVV10": [12.4, 12.3, 12.3], "optB88-vdW": [12.1, 12.1, 12.1], "RPBE": [12.0, 12.0, 12.1], "range": [0.4, 0.3, 0.2], "range_without_RPBE": [0.3, 0.2, 0.2]}}, "backward": {"rev-vdW-DF2_zero_point_change_to_the_top_eV": -0.03, "rev-vdW-DF2_prefactor_over_the_top_at_300_°C_per_s": "3.7e+12", "log10_rate_constant_per_s": {"rev-vdW-DF2": [-4.2, -1.2, 0.8], "r²SCAN+rVV10": [-6.1, -2.8, -0.5], "optB88-vdW": [-3.9, -1.0, 1.0], "RPBE": [-2.0, 0.6, 2.4], "range": [4.1, 3.4, 2.9], "range_without_RPBE": [2.2, 1.8, 1.5]}}, "from_the_gas": {"about": "Of an ideal gas that is trapped at every collision, and then either leaves or takes this step, on 15 sites a nm².", "collisions_per_site_and_s_at_10_Pa": [6400.0, 5800.0, 5400.0], "log10_chance_per_collision": {"rev-vdW-DF2": [-0.4, -0.9, -1.2], "r²SCAN+rVV10": [-0.6, -1.1, -1.4], "optB88-vdW": [-0.7, -1.2, -1.5], "RPBE": [-8.6, -7.7, -7.1], "range": [8.2, 6.8, 5.9], "range_without_RPBE": [0.3, 0.3, 0.3]}}}, "in_rev-vdW-DF2": {"apart": {"SiH3I*": "Si to 1 Ti; H to 1 Ti", "I*": "I to 1 Si and 1 Ti", "SiH3*": "Si to 1 Si and 1 Ti; H to 1 Ti"}, "along_the_path": {"before": {"eV_against_the_top_on_the_structures_mesh": 0.0, "parting_Si1–I5_Å": 2.49, "bonded": "Si to 1 Ti; H to 1 Ti"}, "top": {"eV_against_the_top_on_the_structures_mesh": 0.0, "parting_Si1–I5_Å": 2.51, "bonded": "Si to 1 Ti; H to 1 Ti"}, "after": {"eV_against_the_top_on_the_structures_mesh": -0.74, "parting_Si1–I5_Å": 4.23, "bonded": "Si to 2 Si and 1 Ti; H to 1 Si and 2 Ti; I to 2 Si and 1 Ti"}}, "at_the_top": {"bonds_to_the_slab_Å": {"Si1–Ti(s)": [2.84], "H4–Ti(s)": [1.86]}, "own_bonds_Å": {"Si1–H2": 1.5, "Si1–H3": 1.49, "Si1–H4": 1.62, "Si1–I5": 2.51}, "bader_charge_e": -0.26, "bader_charges_e": {"Si1": 2.15, "H2": -0.63, "H3": -0.63, "H4": -0.64, "I5": -0.51}, "work_function_eV": {"clean": 4.95, "with_it": 5.05}, "d_band_centre_of_the_bonded_atoms_when_clean_eV": 1.01, "largest_move_of_a_slab_atom_Å": 0.13, "wavenumbers_cm-1": "5i 19 34 101 132 283 446 556 596 691 867 1043 1522 2087 2103", "structure_Å": "Si1 0.00 0.00 1.75; H2 0.62 1.03 2.65; H3 -1.46 0.27 1.65; H4 1.29 -0.20 0.80; I5 0.21 -2.15 3.03; Ti(s) 0.80 0.03 -0.98"}}, "notes": ["SiH3I* is taken as it lands from the gas, with no full bond from its Si to the slab. A form with one may be much lower, and may be the one in which it lands on another face.", "Past the top further bonds part, to give SiH2* + H* + I*, so the path doesn't end at the equation's products, and any backward rate follows only from detailed balance.", "In RPBE the reactant lies above the free molecule at this structure, so that method's rates here mean little."], "doubts": ["Some of these results are doubtful; see the notes after them."], "notes_on_the_results": {"doubts": ["On PET-MAD the molecule broke as it landed in 5 of 40 tries, so it probably also has a faster way to split than this one."]}, "run_times": ["a search for a fragment's poses with the learned potential PET-MAD (95 atoms): 174 s on 16 vCPUs (AMD EPYC).", "a search for a step's saddles with the learned potential PET-MAD (95 atoms): 1,597 s on 16 vCPUs (AMD EPYC).", "rev-vdW-DF2 search for a saddle and its ends in our DFT code, with the learned potential PET-MAD choosing the steps, 2 runs (95 atoms): 930 to 1,234 s each on 16 vCPUs (AMD EPYC, Intel Xeon).", "rev-vdW-DF2 relaxation of a slab in our DFT code (90 atoms): 52 s on 16 vCPUs (Intel Xeon).", "rev-vdW-DF2 single point on a slab in our DFT code, with a search for lower electronic states, 3 runs (90 to 95 atoms): 31 to 286 s each on 16 vCPUs (AMD EPYC, Intel Xeon).", "r²SCAN+rVV10 single point on a slab in our DFT code, with a search for lower electronic states, 2 runs (90 to 95 atoms): 119 to 322 s each on 16 vCPUs (AMD EPYC, Intel Xeon).", "optB88-vdW single point on a slab in our DFT code, with a search for lower electronic states, 2 runs (90 to 95 atoms): 33 to 72 s each on 16 vCPUs (AMD EPYC).", "RPBE single point on a slab in our DFT code, with a search for lower electronic states, 2 runs (90 to 95 atoms): 44 to 50 s each on 16 vCPUs (AMD EPYC).", "searches for saddles and their ends with a learned potential, and not DFT (95 atoms): 25 s on one shared H100.", "rev-vdW-DF2 force constants of an adsorbate by finite differences in our DFT code (95 atoms): 418 s on 16 vCPUs (AMD EPYC)."]}